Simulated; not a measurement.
{"formula": "FeBO3", "space_group": "Pnma", "property": "Bader charges", "method": {"name": "r²SCAN+U (U = 2.5 eV on Fe), with Bader's analysis of the density", "program": "our DFT code", "known_error": "In our tests on over 100 crystals, our DFT code's and VASP's mean charges of an element differed by 0.01 e in the median, and by about 0.3 e at most, in perchlorates, where our DFT code's match a calculation with all the electrons."}, "notes": ["A Bader charge is not an oxidation state: in a salt it's usually smaller, and in an alloy it also counts how the atoms share the space.", "Our own script averages the atoms' charges, and gives any maximum of the density on a bond between two like atoms of a non-metal or metalloid to those atoms.", "The remaining notes are on the crystal's structure and ground state.", "In our tests on oxides, the gap in r²SCAN with a U missed measured ones by 0.5 eV on average, and was about as often too wide as too narrow.", "r²SCAN+U can choose the wrong magnetic order, or give one to a crystal that really has none."], "structure": {"cell": {"a": 5.654, "b": 7.479, "c": 4.39}, "sites": [["Fe", "4a", 0, 0, 0], ["B", "4c", 0.1303, 0.25, 0.4954], ["O", "4c", 0.0373, 0.25, 0.2081], ["O", "8d", 0.1854, 0.0926, 0.6444]], "relaxed_in": "r²SCAN+U (U = 2.5 eV on Fe)", "starting_structure": "a calculated one from the Open Quantum Materials Database"}, "values": {"mean_charges_e": {"Fe": 2.0, "B": 2.42, "O": -1.48}, "mean_basin_volumes_Å3": {"Fe": 7.6, "B": 1.4, "O": 12.5}}, "ground_state": {"method": "r²SCAN+U", "program": "our DFT code", "energy_above_hull_meV_per_atom": 38, "magnetic_order": "antiferromagnetic"}, "notes_on_the_results": {"notes": ["The remaining notes are on the crystal's structure and ground state.", "The crystal lies 38 meV per atom above another structure of this formula, a measured one (COD 1511131) in space group R-3c."]}, "run_times": {"this_property": ["Our DFT code, r²SCAN+U single point with Bader charges (20 atoms, 210 k-points, spin-polarised): 36 s on 16 vCPUs (AMD EPYC)."]}}